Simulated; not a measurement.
{"formula": "Zr9O2N4", "space_group": "P-3c1", "property": "electron–phonon coupling and superconductivity", "method": {"name": "Harmonic phonons and their coupling to the electrons by linear response in r²SCAN, without spin–orbit coupling, and then the isotropic Eliashberg equations, with an assumed μ* of 0.13, the conventional value (arXiv:cond-mat/9604124), which we take at the phonons' root mean square energy", "program": "dft", "known_error": "In our tests on 39 superconductors it gave 0.3 to 5.5 times the measured transition temperature, and typically 1.3 times, on 20 its λ was typically 1.5 times the value inferred from experiment, and a few metals that hardly superconduct, or don't, got transitions of up to 12 K."}, "notes": ["The mesh of phonons stands for a supercell 11 Å wide. The electrons' smearing of 0.4 eV, with which the phonons were calculated, can hide a weak charge-density wave. For the sums over the Fermi surface, the phonons and their coupling were interpolated onto a much denser mesh.", "Our own script gets the gap at 0 K, which is Δ and not 2Δ, from the isotropic transition by Mitrović's fit, the coherence length from that gap, and the penetration depth from λ and the plasma energy, as means over directions for a crystal without defects."], "caution": "Some of these results are doubtful; see the notes after them.", "structure": {"cell": {"a": 5.649, "c": 15.674}, "sites": [["Zr", "6f", 0.3325, 0, 0.25], ["Zr", "12g", 0.0076, 0.344, 0.5828], ["O", "4c", 0, 0, 0.1633], ["N", "4d", "1/3", "2/3", 0.1722], ["N", "4d", "1/3", "2/3", 0.4954]], "relaxed_in": "r²SCAN", "starting_structure": "a calculated one from the Alexandria database"}, "values": {"electron_phonon_coupling_lambda": 0.42, "lambda_by_the_element_that_moves": {"Zr": 0.32, "O": 0.04, "N": 0.06}, "three_lowest_branches_share_of_lambda_percent": 5, "most_strongly_coupled_share_of_the_zone_that_gives_half_of_lambda_percent": 48, "superconducting_temperature_K": 0.71, "superconducting_temperature_at_other_mu_star_K": {"0.10": 1.5, "0.16": 0.27}, "superconducting_temperature_anisotropic_K": 0.69, "superconducting_temperature_by_mcmillans_formula_K": 0.82, "superconducting_temperature_by_allen_and_dynes_formula_K": 0.83, "superconducting_gap_meV": 0.11, "london_penetration_depth_nm": 86, "coherence_length_nm": 470, "sommerfeld_coefficient_with_phonon_enhancement_mJ_per_K2_per_mol_of_formula_units": 18, "states_of_both_spins_at_fermi_level_per_eV_per_atom": 0.35, "plasma_energy_eV": 2.7, "root_mean_square_fermi_speed_1e6_m_per_s": 0.34, "coupling_weighted_logarithmic_mean_phonon_energy_meV": 26, "coupling_weighted_root_mean_square_phonon_energy_meV": 33, "lambda_times_mean_square_phonon_energy_meV2": 470, "phonon_energy_below_which_half_of_lambda_lies_meV": 23, "highest_phonon_energy_meV": 70}, "ground_state": {"method": "r²SCAN", "program": "dft", "energy_above_hull_meV_per_atom": 29, "magnetic_order": "none"}, "notes_on_the_results": {"notes": ["The anisotropic transition temperature is from equations that let the gap vary over the Fermi surface, and follow the density of states away from the Fermi level. At a quarter of that temperature, the middle 90% of the states at the Fermi level have gaps of 0.092 to 0.124 meV, a spread of 31% of their mean. With a transition under 1 K, that spread is unsure, and isn't among the values.", "With an eighth of the points on the mesh for the Fermi surface, λ comes out within 1%, and the transition within 0.1 K. The full mesh's density of states is within 3% of the converged one. The phonons' own mesh wasn't refined. At q = (0, 0, 0.5) and q = (0.5, 0, 0.5) in the reciprocal axes of the cell that is given, where a distortion would double the primitive cell, the phonons are merely interpolated, so an instability there could be missed."]}, "run_times": {"this_property": ["r²SCAN single point, 2 runs (30 atoms): 16 s (36 k-points) and 40 s (243 k-points) on 4 vCPUs.", "r²SCAN relaxation (30 atoms, 144 k-points, 3 steps): 25 s on 4 vCPUs (AMD EPYC 9R45).", "r²SCAN DFPT electron–phonon coupling with its ground state, Boltzmann resistivity and Eliashberg equations (30 atoms, 108 k-points, 4-point q-mesh, 2,048-point fine k- and q-mesh): 77 min on 60 vCPUs (Intel Xeon).", "Together these used 77 vCPU-hours."]}}